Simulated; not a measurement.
{"formula": "LuVO4", "space_group": "I4_1/amd", "property": "relaxed structure and ground state", "method": {"name": "LAK", "program": "VASP 6.6.1", "in_general": "The crystal is relaxed with density functional theory in VASP, a plane-wave PAW code, using LAK, a meta-GGA functional, with spin. DFT starts from a learned potential's guess (PET-MAD or PET-OMat) where that lies near the starting structure, and from the starting structure too where the guess goes far. A few collinear magnetic orders are tried wherever a moment survives, and the relaxation keeps the starting symmetry unless such an order lowers it. All this is at 0 K, for perfectly ordered crystals, without zero-point energy, spin–orbit coupling, a Hubbard U or long-range dispersion forces. VASP gives the energies, forces and stresses, and our own optimiser moves the atoms and the cell, with the stress corrected for the finite cutoff."}, "structure": {"origin_choice": 2, "cell": {"a": 7.061, "c": 6.263}, "sites": [["Lu", "4a", 0, 0.75, 0.125], ["V", "4b", 0, 0.25, 0.375], ["O", "16h", 0, 0.0638, 0.1994]], "relaxed_in": "LAK", "starting_structure": "a measured one from the Crystallography Open Database", "before_relaxation": {"space_group": "I4_1/amd", "origin_choice": 2, "cell": {"a": 7.023, "c": 6.23}, "sites": [["Lu", "4a", 0, 0.75, 0.125], ["V", "4b", 0, 0.25, 0.375], ["O", "16h", 0, 0.0638, 0.2039]]}}, "values": {"volume_Å3_per_atom": 13.01, "density_g_per_cm3": 6.17, "formation_energy_eV_per_atom": -3.279, "band_gap_eV": 3.39, "least_direct_gap_eV": 3.39, "magnetic_order": "none"}, "measured": ["Measured at 298 K: a = 7.023 Å and c = 6.230 Å (Patwe et al., American Mineralogist, 2009; COD 9013518). The relaxed volume is 1.6% larger. In the measured cell, the relaxed fractional coordinates put every atom within 0.03 Å of its measured place."], "notes_on_the_results": {"notes": ["Relaxed LuVO₄: space group I4_1/amd, 12 atoms in the primitive cell, 13.01 Å³ per atom, 6.17 g/cm³", "Neighbours: Lu has 8 O (4 at 2.26 and 4 at 2.42 Å). V has 4 O at 1.71 Å [VO₄ tetrahedron, angles 100 to 114°]. O has 1 V at 1.71 Å and 2 Lu at 2.26 and 2.42 Å. The shortest Lu–V distance is 3.13 Å, Lu–Lu 3.86 Å and V–V 3.86 Å.", "Formation energy: −3.279 eV per atom, from hcp Lu (space group P6_3/mmc, ferromagnetic in LAK, unlike the real metal), bcc V (space group Im-3m, antiferromagnetic in LAK, unlike the real metal) and O₂ molecules.", "Magnetism: no moments survive from a start with parallel spins.", "Band gap (LAK): 3.39 eV, direct, at Γ."]}, "run_times": {"this_calculation": ["VASP, LAK single point, 2 runs (12 atoms): 6.2 min (32 k-points, spin-polarised, light settings) and 7.3 min (5×5×5 k-mesh) on 4 vCPUs (AMD EPYC).", "The learned potential PET-OMat, finite-difference Hessian to precondition DFT's relaxation (12 atoms): 8 s on 4 vCPUs (Intel Xeon).", "VASP, LAK relaxation (12 atoms, 32 k-points, 4 steps): 6.8 min on 16 vCPUs (AMD EPYC).", "VASP, LAK single point with band energies (12 atoms, 4×4×4 k-mesh, bands at 63 k-points): 16 min on 4 vCPUs (AMD EPYC).", "Together these used 3.8 vCPU-hours."]}}